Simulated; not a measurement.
{"formula": "Zr3Ni4Ge4", "space_group": "Immm", "property": "Seebeck coefficient against doping and temperature", "of": {"carriers": "electrons"}, "method": {"name": "Boltzmann equation at a constant relaxation time, on r²SCAN's bands with spin–orbit coupling", "program": "The DFT code and BoltzTraP2 26.3.1", "known_error": "In our tests on six undoped semimetals at 300 K, it had the wrong sign in four, and missed the measured coefficients by 9 to 177 μV/K. In later tests with the DFT code on ScAs and WSi₂, whose bands overlap by over 1 eV, it had the right signs, and missed their small coefficients by up to 7 μV/K. Our only test on a doped crystal whose bands overlap by over 0.1 eV in r²SCAN was Cu₃SbSe₄, which is really a semiconductor, and there it missed measured coefficients by up to 340 μV/K."}, "notes": ["BoltzTraP2 interpolated the bands from 831 k-points that symmetry leaves distinct, and misses further points near the edges by about 6 meV.", "Each mass is that of one parabolic band with as many electrons and the same conductivity or Seebeck coefficient. Those are of the electrons alone, and count the undoped crystal's own among them.", "The values without an axis are for grains of all orientations side by side.", "While one sign of carrier conducts, the coefficient depends on how the relaxation time changes with energy, and not on its length. The second set of values has scattering in proportion to the density of states, which in doped crystals missed measurements by more, nearly always falling short, and sometimes had the wrong sign. Among undoped semimetals it had the measured sign in CoSi, NbP, NbAs, TaAs and ScAs, but on r²SCAN's bands not in Fe₂VAl.", "Doping only moves the Fermi level in the static crystal's bands, which is crude at 10²¹ per cm³. Phonon drag and polarons are left out, and whether the crystal can be so doped or so heated isn't calculated."], "caution": "Some of these results are doubtful; see the notes after them.", "values": {"net_doping_per_cm3": [1e+18, 1e+19, 1e+20, 1e+21], "seebeck_coefficient_microvolt_per_K": {"300 K": [11, 11, 10, -1], "600 K": [16, 16, 15, 1], "900 K": [12, 12, 11, 1]}, "seebeck_coefficient_with_scattering_by_density_of_states_microvolt_per_K": {"300 K": [81, 81, 82, 66], "600 K": [62, 62, 64, 72], "900 K": [38, 38, 39, 47]}, "seebeck_coefficient_by_axis_microvolt_per_K": {"a": {"300 K": [14, 14, 14, 12], "600 K": [23, 23, 22, 16], "900 K": [25, 24, 24, 19]}, "b": {"300 K": [30, 30, 29, 17], "600 K": [35, 35, 34, 21], "900 K": [23, 23, 23, 14]}, "c": {"300 K": [-80, -80, -82, -79], "600 K": [-84, -84, -86, -95], "900 K": [-74, -74, -76, -89]}}, "conductivity_over_relaxation_time_1e18_per_ohm_m_s": {"300 K": [72, 72, 72, 70], "600 K": [81, 81, 80, 78], "900 K": [88, 88, 88, 86]}, "conductivity_over_relaxation_time_by_axis_1e18_per_ohm_m_s": {"a": {"300 K": [120, 120, 120, 110], "600 K": [130, 130, 120, 120], "900 K": [130, 130, 130, 130]}, "b": {"300 K": [78, 78, 77, 67], "600 K": [91, 91, 90, 81], "900 K": [99, 99, 98, 93]}, "c": {"300 K": [20, 20, 21, 33], "600 K": [25, 25, 26, 35], "900 K": [32, 32, 33, 39]}}, "undoped_seebeck_coefficient_microvolt_per_K": {"300 K": 11, "600 K": 16, "900 K": 12}, "undoped_seebeck_coefficient_with_scattering_by_density_of_states_microvolt_per_K": {"300 K": 81, "600 K": 62, "900 K": 38}, "undoped_seebeck_coefficient_by_axis_microvolt_per_K": {"a": {"300 K": 14, "600 K": 23, "900 K": 25}, "b": {"300 K": 30, "600 K": 35, "900 K": 23}, "c": {"300 K": -79, "600 K": -84, "900 K": -74}}, "undoped_conductivity_over_relaxation_time_1e18_per_ohm_m_s": {"300 K": 72, "600 K": 81, "900 K": 88}, "undoped_conductivity_over_relaxation_time_by_axis_1e18_per_ohm_m_s": {"a": {"300 K": 120, "600 K": 130, "900 K": 130}, "b": {"300 K": 78, "600 K": 91, "900 K": 99}, "c": {"300 K": 20, "600 K": 25, "900 K": 32}}, "undoped_carriers_of_each_sign_per_cm3": {"300 K": 6e+20, "600 K": 8.5e+20, "900 K": 1.2e+21}, "fermi_level_above_the_conduction_band_bottom_eV": {"300 K": [0.04, 0.04, 0.04, 0.08], "600 K": [0.02, 0.02, 0.02, 0.07], "900 K": [0.01, 0.01, 0.01, 0.05]}, "conductivity_mass_in_electron_masses": {"300 K": [1.7, 1.7, 1.7, 1.8], "600 K": [1.7, 1.7, 1.7, 1.8], "900 K": [1.8, 1.8, 1.8, 1.8]}, "seebeck_mass_in_electron_masses": {"300 K": [5.2, 5.2, 5.2, 5.4], "600 K": [4.9, 4.9, 4.9, 4.8], "900 K": [4.2, 4.2, 4.2, 4.0]}, "doping_at_that_power_factor_per_cm3": {"300 K": 1e+21}, "seebeck_coefficient_at_that_power_factor_microvolt_per_K": {"300 K": -1}, "overlap_of_these_bands_eV": 0.41}, "structure": {"cell": {"a": 3.919, "b": 6.5, "c": 12.927}, "sites": [["Zr", "2a", 0, 0, 0], ["Zr", "4j", 0.5, 0, 0.3719], ["Ni", "8l", 0, 0.3009, 0.3226], ["Ge", "4h", 0, 0.1993, 0.5], ["Ge", "4i", 0, 0, 0.2133]], "relaxed_in": "r²SCAN", "starting_structure": "a calculated one from the Materials Cloud three-dimensional crystals database, as copied in the data set Massive Atomic Diversity"}, "ground_state": {"method": "r²SCAN", "program": "dft", "energy_above_hull_meV_per_atom": 0, "magnetic_order": "none"}, "notes_on_the_results": {"notes": ["The undoped crystal's own electrons and holes change the coefficient by 10 μV/K or more up to 10²¹ per cm³ at 300 K, up to 10²¹ at 600 K and up to 10²¹ at 900 K, and the second set's often at heavier doping and lower temperature too. Those values, of which some even have their sign reversed, hang on the overlap, and on giving electrons and holes the same relaxation time. HSE06 gives these bands no gap.", "The bands have an overlap of 0.41 eV, against an overlap of 0.41 eV without spin–orbit coupling. A narrow gap or an overlap can change much with the method, and these results with it.", "Within 0.3 eV of their bottom, the conduction bands have minima at a point near k = (0.34, 0, 0.66) (2 valleys), at a point near k = (0.06, 0.25, 1) (4 valleys, 0.04 eV higher), at the zone-boundary point k = (0, 0.5, 0.5) (2 valleys, 0.11 eV higher), at a point near k = (0.14, 0.57, 0) (4 valleys, 0.14 eV higher) and further off at other points. Here k is in the reciprocal axes of the conventional cell. Valleys with a barrier of under 15 meV between them count as one.", "If the real crystal has a gap, even HSE06 may leave it too narrow or closed, since the structure was relaxed without one, which can move the bonds that set it.", "The undoped values hang on the overlap, and the coefficient above all on the assumption that electrons and holes have the same relaxation time.", "The highest power factor is sought among the dopings of 10¹⁷ to 10²¹ per cm³ that give the coefficient the carriers' own sign, and leave the Fermi level within 0.5 eV of the overlap. At 300 K it is still rising at one of those limits. At 600 and 900 K there is no such doping. At 300 K its coefficient is under 100 μV/K in size, so the carriers' own conduction of heat would leave a poor thermoelectric."]}, "run_times": {"this_property": ["r²SCAN+SOC single point with band energies, 7 runs (11 atoms, 432 k-points): from 31 s (bands at 51 k-points) to 58 s (bands at 133 k-points) on 16 vCPUs (AMD EPYC), summing to 5.7 min.", "BoltzTraP2, band interpolation and Boltzmann transport (11 atoms, 11 bands, 831 irreducible k-points): 36 s on 4 vCPUs (AMD EPYC).", "BoltzTraP2, band interpolation and search for valleys (11 atoms, 11 bands, 831 irreducible k-points): 29 s on 4 vCPUs (AMD EPYC).", "Together these used 95 vCPU-minutes."]}}